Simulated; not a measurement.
{"formula": "BeSiP2", "space_group": "I-42d", "property": "effective masses", "method": {"name": "r²SCAN without spin–orbit coupling or phonons, as the bare bands' conductivity masses, averaged over each edge's carriers at 300 K", "program": "The DFT code and BoltzTraP2 26.3.1", "known_error": "In our tests against HSE06 with spin–orbit coupling, r²SCAN's mean masses were 8% off for the electrons of 12 semiconductors and 13% off for the holes of nine, which were mostly too light."}, "notes": ["A carrier's mass is the harmonic mean over directions.", "The distance to the next band is the least at one k-point, among the states within 0.1 eV of the edge.", "The remaining notes are on the crystal's structure and ground state.", "The gap in r²SCAN is typically 20 to 30% too narrow, by our tests."], "values": {"electron_mass_mₑ": 0.36, "electron_masses_by_direction_mₑ": {"in the ab plane": 0.39, "along c": 0.31}, "electron_density_of_states_mass_mₑ": 1.1, "effective_density_of_conduction_states_at_300_K_per_cm3": 3.1e+19, "conduction_bottom_at": "Γ", "distance_to_the_next_conduction_band_eV": 0.0, "hole_mass_mₑ": 0.43, "hole_masses_by_direction_mₑ": {"in the ab plane": 0.43, "along c": 0.43}, "hole_density_of_states_mass_mₑ": 1.5, "effective_density_of_valence_states_at_300_K_per_cm3": 4.5e+19, "valence_top_at": "Γ", "distance_to_the_next_valence_band_eV": 0.0}, "structure": {"cell": {"a": 5.116, "c": 10.201}, "sites": [["Be", "4a", 0, 0, 0], ["Si", "4b", 0, 0, 0.5], ["P", "8d", 0.2366, 0.25, 0.125]], "relaxed_in": "r²SCAN", "starting_structure": "a calculated one from the Alexandria database"}, "ground_state": {"method": "r²SCAN", "program": "dft", "energy_above_hull_meV_per_atom": 0, "magnetic_order": "none"}, "run_times": {"this_property": ["r²SCAN single point with band energies, 2 runs (8 atoms, 75 k-points): 8 s (bands at 48 k-points) and 23 s (bands at 181 k-points) on 4 vCPUs (Intel Xeon).", "r²SCAN single point with band energies, 4 runs (8 atoms, 75 k-points): from 3 s (bands at 320 k-points) to 9 s (bands at 247 k-points) on 16 vCPUs, summing to 24 s.", "BoltzTraP2, band interpolation and Boltzmann transport (8 atoms, 7 bands, 691 irreducible k-points): 31 s on 4 vCPUs (AMD EPYC).", "Together these used 11 vCPU-minutes."]}}